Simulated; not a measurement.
{"formula": "Mg2InBi", "space_group": "P2_1/m", "property": "plasma frequency and Fermi velocity", "method": {"name": "r²SCAN+rVV10", "program": "The DFT code and BoltzTraP2 26.3.1", "known_error": "In our tests on 28 metals, its plasma frequencies missed the measured ones by 13% in the median and were mostly too high, most of all in the magnets Fe and FeSn, at 1.7 and 2.6 times the measured."}, "notes": ["BoltzTraP2 interpolated the bands from 5808 irreducible k-points. The sums over the Fermi surface are at 300 K, without spin–orbit coupling. The plasma frequency is Drude's, unscreened. All electrons are taken to have one mean free path λ, which isn't calculated. Correlations that make electrons heavier are left out."], "values": {"plasma_frequency_eV": 3.86, "rms_fermi_velocity_1e5_m_per_s": 7.08, "resistivity_times_mean_free_path_1e-16_ohm_m2": 25.1, "lowest_plasma_frequency_eV": 3.42, "highest_plasma_frequency_eV": 4.35, "resistivity_times_mean_free_path_along_best_axis_1e-16_ohm_m2": 20.7, "resistivity_times_mean_free_path_along_worst_axis_1e-16_ohm_m2": 31.1}, "structure": {"cell": {"a": 6.24, "b": 5.053, "c": 6.623, "beta": 104.56}, "sites": [["Mg", "2e", 0.151, 0.25, 0.0864], ["Mg", "2e", 0.2832, 0.25, 0.6375], ["In", "2e", 0.6458, 0.25, 0.0769], ["Bi", "2e", 0.7883, 0.25, 0.6394]], "relaxed_in": "r²SCAN+rVV10", "starting_structure": "a calculated one from the Alexandria database"}, "ground_state": {"method": "r²SCAN+rVV10", "program": "dft", "energy_above_hull_meV_per_atom": 92, "magnetic_order": "none"}, "notes_on_the_results": {"notes": ["The plasma frequency is 4.35 eV along b, 3.74 at 12° from the normal to the bc plane and 3.42 at 12° from c, with a root mean square of 3.86. On their own k-mesh, these sums have 0.29 states per eV and atom at the Fermi level.", "The resistivity times λ is 20.7 × 10⁻¹⁶ Ω m² along b, 25.4 at 12° from the normal to the bc plane and 31.1 at 12° from c, with a harmonic mean of 25.1."]}, "run_times": {"this_property": ["r²SCAN+rVV10 single point with band energies, 10 runs (8 atoms, 240 k-points): from 8 s (bands at 114 k-points) to 49 s (bands at 2,904 k-points) on 16 vCPUs (AMD EPYC), summing to 3.5 min.", "BoltzTraP2, band interpolation and Boltzmann transport, 4 runs (8 atoms, 4 bands): from 5 s (114 irreducible k-points) to 34 s (2,065 irreducible k-points) on 4 vCPUs (AMD EPYC), summing to 60 s.", "BoltzTraP2, band interpolation and Boltzmann transport (8 atoms, 4 bands, 5,808 irreducible k-points): 80 s on 32 vCPUs (AMD EPYC).", "Together these used 1.7 vCPU-hours."]}}